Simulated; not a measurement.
{"formula": "CoRhSe4", "space_group": "P2/m", "property": "plasma frequency and Fermi velocity", "method": {"name": "r²SCAN+rVV10", "program": "The DFT code and BoltzTraP2 26.3.1", "known_error": "In our tests on 28 metals, its plasma frequencies missed the measured ones by 13% in the median and were mostly too high, most of all in the magnets Fe and FeSn, at 1.7 and 2.6 times the measured."}, "notes": ["BoltzTraP2 interpolated the bands from 1310 irreducible k-points. The sums over the Fermi surface are at 300 K, without spin–orbit coupling. The plasma frequency is Drude's, unscreened. All electrons are taken to have one mean free path λ, which isn't calculated. Correlations that make electrons heavier are left out."], "structure": {"cell": {"a": 5.082, "b": 3.536, "c": 6.183, "beta": 90.04}, "sites": [["Co", "1a", 0, 0, 0], ["Rh", "1f", 0, 0.5, 0.5], ["Se", "2m", 0.2577, 0, 0.3194], ["Se", "2n", 0.2454, 0.5, 0.844]], "relaxed_in": "r²SCAN+rVV10", "starting_structure": "a calculated one from the Alexandria database"}, "values": {"plasma_frequency_eV": 4.09, "rms_fermi_velocity_1e5_m_per_s": 4.19, "resistivity_times_mean_free_path_1e-16_ohm_m2": 13.3, "lowest_plasma_frequency_eV": 3.23, "highest_plasma_frequency_eV": 4.6, "resistivity_times_mean_free_path_along_best_axis_1e-16_ohm_m2": 10.8, "resistivity_times_mean_free_path_along_worst_axis_1e-16_ohm_m2": 20.3}, "ground_state": {"method": "r²SCAN+rVV10", "program": "dft", "energy_above_hull_meV_per_atom": 74, "magnetic_order": "none"}, "notes_on_the_results": {"notes": ["The plasma frequency is 4.60 eV along b, 4.31 at 7° from c and 3.23 at 7° from the normal to the bc plane, with a root mean square of 4.09. On their own k-mesh, these sums have 0.68 states per eV and atom at the Fermi level.", "The resistivity times λ is 10.8 × 10⁻¹⁶ Ω m² along b, 12.0 at 6° from c and 20.3 at 6° from the normal to the bc plane, with a harmonic mean of 13.3.", "The remaining notes are on the crystal's structure and ground state.", "Another structure of this formula, one built by analogy with a form of CoRhS₄, in space group P2_1/c, lies 74 meV per atom below the crystal."]}, "run_times": {"this_property": ["r²SCAN+rVV10 single point with band energies, 5 runs (6 atoms, 400 k-points): from 7 s (bands at 185 k-points) to 15 s (bands at 1,310 k-points) on 16 vCPUs (AMD EPYC), summing to 51 s.", "BoltzTraP2, band interpolation and Boltzmann transport, 3 runs (6 atoms): from 4 s (4 bands, 185 irreducible k-points) to 9 s (5 bands, 1,310 irreducible k-points) on 4 vCPUs (AMD EPYC), summing to 17 s.", "Together these used 15 vCPU-minutes."]}}